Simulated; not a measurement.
{"formula": "HfAg", "space_group": "P4/nmm", "property": "relaxed structure and ground state", "method": {"name": "RPBE", "program": "dft", "in_general": "The crystal is relaxed with density functional theory in a plane-wave PAW code, using RPBE, a GGA functional, with spin. DFT starts from a learned potential's guess (PET-MAD or PET-OMat) where that lies near the starting structure, and from the starting structure too where the guess goes far. A few collinear magnetic orders are tried wherever a moment survives, and the relaxation keeps the starting symmetry unless such an order lowers it. All this is at 0 K, for perfectly ordered crystals, without zero-point energy, spin–orbit coupling, a Hubbard U or long-range dispersion forces."}, "structure": {"origin_choice": 2, "cell": {"a": 3.471, "c": 6.743}, "sites": [["Hf", "2c", 0.25, 0.25, 0.1395], ["Ag", "2c", 0.25, 0.25, 0.6163]], "relaxed_in": "RPBE", "starting_structure": "a calculated one from the Materials Project", "before_relaxation": {"space_group": "P4/nmm", "origin_choice": 2, "cell": {"a": 3.422, "c": 6.572}, "sites": [["Hf", "2c", 0.25, 0.25, 0.1415], ["Ag", "2c", 0.25, 0.25, 0.6159]]}}, "values": {"volume_Å3_per_atom": 20.31, "density_g_per_cm3": 11.7, "formation_energy_eV_per_atom": -0.101, "band_gap_eV": 0.0, "magnetic_order": "none"}, "notes_on_the_results": {"notes": ["Relaxed HfAg: space group P4/nmm, 4 atoms in the primitive cell, 20.31 Å³ per atom, 11.70 g/cm³", "Neighbours: Hf has 6 Ag (4 at 2.96, 1 at 3.22 and 1 at 3.53 Å) and 8 Hf (4 at 3.09 and 4 at 3.47 Å). Ag has 4 Ag at 2.91 Å and 6 Hf (4 at 2.96, 1 at 3.22 and 1 at 3.53 Å) [4 more Ag at 3.47 Å].", "Formation energy: −0.101 eV per atom, from hcp Hf (space group P6_3/mmc) and fcc Ag (space group Fm-3m).", "Magnetism: no moments. No lower state came from starting with parallel spins.", "Band gap (RPBE): none, so it is a metal. The density of states at the Fermi level, averaged over about 0.1 eV, is 0.58 per eV per atom."]}, "run_times": {"this_calculation": ["RPBE single point, 4 runs (4 atoms): from 5 s (128 k-points, spin-polarised) to 7 s (384 k-points, spin-polarised, light settings) on 4 vCPUs (AMD EPYC), summing to 22 s.", "RPBE relaxation, 2 runs (4 atoms, 6 steps): 10 s (486 k-points) and 29 s (2,560 k-points) on 4 vCPUs.", "RPBE single point with band energies (4 atoms, 512 k-points, bands at 256 k-points): 11 s on 4 vCPUs (Intel Xeon).", "Together these used 4.8 vCPU-minutes."]}}